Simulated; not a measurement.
{"conductor": "Cu (fcc)", "grain_boundary": "asymmetric 52.2° boundary (3 -4 0)/(2 -11 10) (Σ75)", "guest": "H", "series": ["H at the asymmetric 52.2° boundary (3 -4 0)/(2 -11 10) (Σ75) of Cu (fcc)", "4.17 guests per nm² at the asymmetric 52.2° boundary (3 -4 0)/(2 -11 10) (Σ75) of Cu (fcc)"], "method_of_the_energies": "Plane-wave PAW DFT in our DFT code, at 0 K, without vibrations or spin–orbit coupling. The periodic cell has 253 atoms, and two boundaries about 15 Å apart, which an inversion makes alike. r²SCAN relaxed its atoms (to 0.015 eV/Å, on a coarser mesh, and without the program's test for saddles) and its third vector. The energies are single points on a mesh of 20 k-points in the whole zone, in a single layer along the normal, with a Gaussian smearing of 0.15 eV extrapolated to none, and with the search for lower electronic states on. Those in PBEsol and RPBE are on r²SCAN's structures, scaled evenly to each method's own bulk volume. The plane waves fade out smoothly around 540 eV in r²SCAN, 510 eV in PBEsol and 510 eV in RPBE. The segregation energy is the mean cost of moving a guest to the boundary from the perfect crystal, so a negative one favours the boundary. In the perfect crystal the guest has the lowest of 3 forms that r²SCAN relaxed, in holes that a learned potential proposed or in an atom's place. That cell is fixed, and has 144 sites and 78 k-points. Any of the host's atoms that are gained or lost count at the bulk's energy. The clean boundary has the same cutoffs and k-points.", "method_of_the_resistance": "Landauer transmission at zero bias between two semi-infinite perfect crystals, from plane-wave PAW DFT in our DFT code, in r²SCAN, PBEsol and LAK (the meta-GGA of Lebeda, Aschebrock and Kümmel), all on one structure. The junction's potential comes from a slab of 380 atoms, with about 15 Å or more of each crystal, k-points that span 38 Å or more, a Gaussian smearing of 0.1 eV and no search for lower electronic states. Each crystal's potential comes from a bulk run of its own. The plane waves fade out smoothly around 540 eV in r²SCAN, 510 eV in PBEsol and 570 eV in LAK. The conductance per area, G, is averaged over the electrons' energies at 300 K, with the atoms at rest, and is summed over 62 inequivalent k-points in r²SCAN, on a fixed mesh of 12×10. With G₁ and G₂ the perfect crystals' ballistic conductances, the specific resistance is 1/G − (1/G₁ + 1/G₂)/2, a formula that takes the arriving electrons' directions to be randomised. 1 fΩ m² is 10⁻¹⁵ Ω m². The junction is one boundary of the periodic cell, cut midway to the next on each side, and not relaxed again. The program's second, refined self-consistent run was left out.", "structure_found_by": "The clean boundary is the lowest that r²SCAN relaxed after a search on learned potentials. Each of its repeats was given 4 guests. 2 independent searches, and one more from their best, made 4,480 trials on the learned NEP89 and PET-MAD-XS, many with annealing, that varied the guests' places and the host's atoms. The learned PET-MAD ranked the best, and another learned potential annealed the lowest again. r²SCAN relaxed 8 candidates, and this is the lowest that ended soundly, as the relaxation's mesh ranked them. No larger repeat was tried, and the search kept the boundary to a layer about 10 Å thick. The host could rebuild, so the added resistance includes any change of the host's own form, and the segregation energy any gain that the clean boundary's search had missed.", "tests": "For three lone O and C atoms at such boundaries in Ru and Cu, finer meshes at the boundary changed the segregation energy by at most 0.025 eV (2.5%). A finer sum over k-points, with 15 Å of each crystal in place of 11, changed the added resistance by at most 3% of itself. Thicker grains weren't tested with a guest. Without one, grains about 1.7 times as thick changed the resistance by 7% in MoSi2, by 4% in Cu and by under 2% in seven other conductors. On 15 ordered grain boundaries in 11 conductors, 25 Å of each crystal in the slab changed the resistance by at most 0.5%. As a second code, SIESTA with TBtrans repeated 21 of our smaller general boundaries and faults in PBEsol, on the same structures and by the same formula. Of those, 9 had guests, and all were drawn at random. Our DFT code's whole resistance differed from SIESTA's by a median 0.9%, and by at most 19%.", "lab_check": "We found no usable measurement of what a known amount of an impurity adds to a boundary's resistance. On elemental metals' clean boundaries this method missed its lab check, as in earlier studies, since real polycrystals resisted up to several times as much. These energies haven't been compared with measurements.", "geometry": {"chosen": "At random, from the boundaries with unlike planes on the two sides that fit a small periodic cell, are turned by over 15° and lie over 10° from a symmetric one, leaving out those near Σ3 to Σ11. It stands for a general boundary, but isn't a draw from a real film's.", "lower grain": {"plane": "(3 -4 0)", "along_x": "[4 3 1]"}, "upper grain": {"plane": "(2 -11 10)", "along_x": "[5 0 -1]"}, "disorientation_deg": 52.2, "that_smallest_equivalent_rotation's_axis_from_the_boundary's_normal_deg": 90, "sigma": 75, "largest_strain_of_either_grain_in_the_plane_percent": 0.0, "r²SCAN_lattice_constants_A": [3.576, 3.576, 3.576]}, "doubts": ["Some of these results are doubtful; see the notes after them."], "guests_per_nm2": 4.17, "segregation_energy_eV": {"r²SCAN": -0.3, "PBEsol": -0.25, "RPBE": -0.24}, "resistance": {"r²SCAN": {"specific_resistance_fOhm_m2": 0.263, "conductance_per_fOhm_m2": 0.8931, "perfect_crystal's_ballistic_conductance_per_fOhm_m2": 1.17, "percent_of_channels_reflected": 23.5, "percent_that_must_reflect_for_want_of_a_channel_at_the_same_wavevector_of_this_cell": 3.0, "change_in_the_resistance_on_every_other_k_point_percent": -1.2}, "PBEsol": {"specific_resistance_fOhm_m2": 0.254, "conductance_per_fOhm_m2": 0.9015, "perfect_crystal's_ballistic_conductance_per_fOhm_m2": 1.17, "percent_of_channels_reflected": 22.9, "percent_that_must_reflect_for_want_of_a_channel_at_the_same_wavevector_of_this_cell": 3.0, "change_in_the_resistance_on_every_other_k_point_percent": -1.2}, "LAK": {"specific_resistance_fOhm_m2": 0.275, "conductance_per_fOhm_m2": 0.8831, "perfect_crystal's_ballistic_conductance_per_fOhm_m2": 1.17, "percent_of_channels_reflected": 24.3, "percent_that_must_reflect_for_want_of_a_channel_at_the_same_wavevector_of_this_cell": 3.0, "change_in_the_resistance_on_every_other_k_point_percent": -1.3}}, "its_range_across_methods_as_percent_of_their_mean": 8.0, "resistivity_that_one_such_boundary_across_a_line_every_10_nm_would_add_uOhm_cm": {"r²SCAN": 2.63, "PBEsol": 2.54, "LAK": 2.75}, "the_clean_boundary": {"r²SCAN_energy_J_m2": 0.93, "specific_resistance_fOhm_m2": {"r²SCAN": 0.196, "PBEsol": 0.195, "LAK": 0.202}}, "added_resistance": {"fOhm_m2": {"r²SCAN": 0.068, "PBEsol": 0.059, "LAK": 0.073}, "as_percent_of_the_clean": {"r²SCAN": 34.5, "PBEsol": 30.1, "LAK": 36.2}, "agreement": "Every method has the resistance rise.", "fOhm_m2_on_every_other_k_point": {"r²SCAN": 0.062, "PBEsol": 0.053, "LAK": 0.068}}, "the_boundary": {"about": "In r²SCAN, against the perfect crystal with as many atoms. An atom is disturbed if its dozen or so nearest neighbours lie, as a root mean square, over 0.25 Å from their places on either side. Those counts, the distances and the holes are of the host's atoms alone. A guest's neighbours reach to 1.25 times its shortest bond to another element, allowing for the atoms' sizes.", "guests": [{"height_over_the_boundary's_plane_A": 0.4, "neighbours_A": [["Cu", 1.75], ["Cu", 1.76], ["Cu", 1.84], ["Cu", 1.88], ["Cu", 2.09]], "Voronoi_volume_A3": 8.0, "Bader_charge_e": -0.3}, {"height_over_the_boundary's_plane_A": 2.1, "neighbours_A": [["Cu", 1.77], ["Cu", 1.78], ["Cu", 1.8], ["Cu", 1.8], ["Cu", 1.85]], "Voronoi_volume_A3": 7.0, "Bader_charge_e": -0.27}, {"height_over_the_boundary's_plane_A": -0.7, "neighbours_A": [["Cu", 1.76], ["Cu", 1.79], ["Cu", 1.89], ["Cu", 1.89], ["Cu", 1.94]], "Voronoi_volume_A3": 8.0, "Bader_charge_e": -0.3}, {"height_over_the_boundary's_plane_A": 0.6, "neighbours_A": [["Cu", 1.67], ["Cu", 1.69], ["Cu", 1.79], ["Cu", 1.81]], "Voronoi_volume_A3": 7.7, "Bader_charge_e": -0.31}], "the_guest_in_the_bulk": {"sort": "an added atom", "neighbours_A": [["Cu", 1.83], ["Cu", 1.83], ["Cu", 1.83], ["Cu", 1.83], ["Cu", 1.83], ["Cu", 1.83]], "Voronoi_volume_A3": 6.1, "Bader_charge_e": -0.28}, "host's_atoms_gained_by_each_repeat": -2, "with_the_guests": {"repeat's_area_A2": 95.9, "excess_volume_A3_per_A2": 0.32, "disturbed_atoms_per_nm2": 38.6, "thickness_of_their_layer_A": 6.7, "change_in_pairs_within_3.05_A_per_nm2": {"Cu–Cu": -14.6}, "shortest_distances_A": {"Cu–Cu": {"here": 2.28, "in_the_bulk": 2.53}}, "roomiest_hole's_distance_to_its_atoms_A": {"here": 2.16, "in_the_bulk": 1.79}}, "clean": {"repeat's_area_A2": 95.9, "excess_volume_A3_per_A2": 0.21, "disturbed_atoms_per_nm2": 38.6, "thickness_of_their_layer_A": 5.9, "change_in_pairs_within_3.05_A_per_nm2": {"Cu–Cu": -10.4}, "shortest_distances_A": {"Cu–Cu": {"here": 2.29, "in_the_bulk": 2.53}}, "roomiest_hole's_distance_to_its_atoms_A": {"here": 2.0, "in_the_bulk": 1.79}}}, "structure": {"repeat_in_the_plane_A": [[9.1162, 0.0, 0.0], [2.1037, 10.5187, 0.0]], "lower_crystal": {"fills_the_heights_below_A": -0.179, "vectors_A": [[0.7012, 3.5062, 0.0], [-8.415, 3.5062, 0.0], [-2.4544, 0.4909, 0.3576]], "atoms_A": [["Cu", 1.402, 7.012, 0.0]]}, "atoms_between_A": [["Cu", 1.411, 7.027, -0.002], ["Cu", 0.0, 0.0, 0.0], ["Cu", 0.693, 3.492, 0.002], ["Cu", 8.074, 7.507, 0.365], ["Cu", 7.364, 3.996, 0.368], ["Cu", 6.659, 0.489, 0.37], ["Cu", 4.198, 0.976, 0.704], ["Cu", 5.612, 7.999, 0.707], ["Cu", 4.906, 4.492, 0.712], ["Cu", 2.446, 4.98, 1.044], ["Cu", 3.153, 8.498, 1.063], ["Cu", 1.743, 1.462, 1.074], ["Cu", 9.125, 5.477, 1.438], ["Cu", 9.82, 8.984, 1.441], ["Cu", 8.399, 1.949, 1.458], ["Cu", 5.951, 2.456, 1.773], ["Cu", 7.36, 9.455, 1.786], ["Cu", 6.667, 5.974, 1.791], ["Cu", 4.203, 6.469, 2.114], ["Cu", 3.502, 2.938, 2.126], ["Cu", 4.892, 9.95, 2.147], ["Cu", 1.036, 3.42, 2.488], ["Cu", 1.758, 6.962, 2.504], ["Cu", 2.443, 10.449, 2.531], ["Cu", 7.714, 3.946, 2.849], ["Cu", 8.427, 7.442, 2.868], ["Cu", 6.992, 0.395, 2.893], ["Cu", 4.537, 0.885, 3.165], ["Cu", 5.947, 7.933, 3.207], ["Cu", 5.268, 4.445, 3.221], ["Cu", 2.791, 4.913, 3.489], ["Cu", 2.092, 1.39, 3.588], ["Cu", 3.486, 8.427, 3.595], ["Cu", 9.487, 5.422, 3.931], ["Cu", 10.169, 8.904, 3.967], ["Cu", 8.738, 1.871, 3.979], ["Cu", 6.294, 2.396, 4.212], ["Cu", 7.679, 9.342, 4.308], ["Cu", 7.043, 5.949, 4.316], ["Cu", 4.536, 6.404, 4.579], ["Cu", 3.874, 2.879, 4.615], ["Cu", 5.201, 9.863, 4.681], ["Cu", 1.387, 3.36, 4.959], ["Cu", 2.1, 6.88, 5.046], ["Cu", 2.769, 10.388, 5.076], ["Cu", 8.08, 3.907, 5.298], ["Cu", 8.805, 7.37, 5.399], ["Cu", 7.31, 0.27, 5.428], ["Cu", 4.834, 0.818, 5.57], ["Cu", 6.195, 7.82, 5.739], ["Cu", 5.71, 4.463, 5.754], ["Cu", 3.133, 4.801, 5.875], ["Cu", 2.446, 1.395, 6.078], ["Cu", 3.744, 8.365, 6.175], ["Cu", 9.846, 5.261, 6.452], ["Cu", 9.098, 1.889, 6.495], ["Cu", 10.453, 8.839, 6.532], ["Cu", 6.665, 2.284, 6.568], ["Cu", 7.897, 9.147, 6.87], ["Cu", 7.523, 6.089, 6.986], ["Cu", 4.607, 6.254, 7.036], ["Cu", 4.367, 2.971, 7.133], ["Cu", 5.434, 9.789, 7.253], ["Cu", 2.993, 10.413, 7.634], ["Cu", 2.265, 6.817, 7.636], ["H", 1.345, 1.729, 7.643], ["Cu", 8.159, 3.842, 7.706], ["Cu", 5.161, 0.723, 7.848], ["Cu", 7.482, 0.166, 8.014], ["Cu", 2.596, 4.381, 8.118], ["Cu", 6.085, 7.64, 8.239], ["Cu", 5.994, 4.816, 8.419], ["Cu", 2.878, 1.504, 8.47], ["Cu", 9.231, 7.847, 8.476], ["H", 4.312, 10.06, 8.742], ["Cu", 6.445, 2.452, 8.898], ["Cu", 3.753, 8.405, 8.899], ["Cu", 9.608, 5.434, 8.9], ["H", 8.848, 0.295, 8.969], ["Cu", 0.878, 2.925, 9.032], ["Cu", 4.04, 6.003, 9.391], ["Cu", 7.404, 9.246, 9.476], ["Cu", 4.288, 3.457, 9.628], ["Cu", 7.537, 6.476, 9.744], ["Cu", 10.691, 9.476, 9.976], ["Cu", 4.719, 1.076, 10.053], ["Cu", 7.88, 4.03, 10.104], ["Cu", 8.251, 1.491, 10.161], ["Cu", 1.919, 7.044, 10.169], ["H", 0.898, 1.766, 10.403], ["Cu", 5.018, 10.038, 10.436], ["Cu", 2.245, 4.562, 10.537], ["Cu", 5.488, 7.584, 10.664], ["Cu", 2.598, 2.067, 10.814], ["Cu", 5.77, 5.05, 10.938], ["Cu", 8.941, 8.072, 11.092], ["Cu", 6.567, 0.068, 11.187], ["Cu", 6.166, 2.593, 11.289], ["Cu", 9.282, 5.599, 11.405], ["Cu", 3.347, 8.568, 11.564], ["Cu", 9.602, 3.086, 11.637], ["Cu", 0.865, 0.524, 11.678], ["Cu", 3.688, 6.103, 11.848], ["Cu", 6.832, 9.164, 12.039], ["Cu", 4.025, 3.614, 12.13], ["Cu", 7.187, 6.63, 12.264], ["Cu", 4.358, 1.119, 12.344], ["Cu", 7.542, 4.148, 12.59], ["Cu", 10.374, 9.593, 12.595], ["Cu", 7.9, 1.605, 12.723], ["Cu", 1.589, 7.127, 12.724], ["Cu", 1.908, 4.629, 13.007], ["Cu", 4.721, 10.135, 13.096], ["Cu", 5.106, 7.655, 13.186], ["Cu", 2.248, 2.142, 13.245], ["Cu", 5.438, 5.158, 13.448], ["Cu", 8.585, 8.176, 13.624], ["Cu", 6.147, 0.148, 13.678], ["Cu", 5.787, 2.66, 13.725], ["Cu", 8.943, 5.686, 13.907], ["Cu", 3.01, 8.671, 14.124], ["Cu", 9.273, 3.177, 14.146], ["Cu", 0.527, 0.66, 14.195], ["Cu", 3.336, 6.18, 14.335], ["Cu", 6.478, 9.217, 14.612], ["Cu", 3.669, 3.688, 14.618], ["Cu", 4.014, 1.201, 14.757], ["Cu", 6.845, 6.703, 14.771]], "upper_crystal": {"fills_the_heights_above_A": 14.923, "vectors_A": [[9.1162, 0.0, 0.0], [2.1037, 10.5187, 0.0], [0.3506, -2.5011, 0.1192]], "atoms_A": [["Cu", 6.837, 6.705, 14.864]]}}, "notes_on_the_results": {"doubts": ["The host has changed its form, which the added resistance includes. With the guests taken out again, r²SCAN relaxes it to 0.14 eV a repeat above the clean form, where it has 0.19 fΩ m² against the clean form's 0.196.", "Atoms in the middle between the two boundaries lie up to 0.2 Å from the crystal's sites, so the junction is strained where it meets the perfect crystals, and a longer cell may give other values.", "In r²SCAN, PBEsol and LAK: a crystal's potential in the slab strays from its bulk's by over 0.15 eV somewhere, so the slab may be too short."]}, "run_times": ["search for the boundary's low forms, on the learned potentials NEP89, PET-MAD-XS and PET-MAD, 3 runs: 4,220 to 4,274 s each on 32 vCPUs (AMD EPYC, Intel Xeon).", "anneals by molecular dynamics, and relaxations with a learned potential, and not DFT (255 atoms): 651 s on one shared H100.", "r²SCAN relaxation of a form of the boundary, in our DFT code, 6 runs (253 to 255 atoms): 13 to 20 s each on one H200.", "r²SCAN single points of the grains' perfect crystals, in our DFT code, 2 runs (1 atoms): 8 to 14 s each on one H200.", "r²SCAN relaxation of a form of the boundary, in our DFT code, 2 runs (255 atoms): 20 to 26 s each on one H100.", "r²SCAN relaxation of the clean boundary, in our DFT code (249 atoms): 11 s on one H200.", "relaxations of the guest in the perfect crystal's holes, on the learned potential PET-MAD (145 atoms): 55 s on 32 vCPUs (Intel Xeon).", "r²SCAN relaxation of the guest in the perfect crystal, in our DFT code, 3 runs (144 to 145 atoms): 13 to 20 s each on one H200.", "r²SCAN single point of the perfect supercell, in our DFT code (144 atoms): 45 s on 16 vCPUs (AMD EPYC).", "r²SCAN single point of the guest in the perfect crystal, in our DFT code (145 atoms): 87 s on one H200.", "r²SCAN single point of the perfect supercell, in our DFT code (144 atoms): 127 s on one H200.", "PBEsol relaxation of the bulk, in our DFT code (1 atoms): 6 s on 16 vCPUs (AMD EPYC).", "PBEsol single point of the guest in the perfect crystal, in our DFT code (145 atoms): 83 s on one H200.", "PBEsol single point of the perfect supercell, in our DFT code (144 atoms): 35 s on one H200.", "RPBE relaxation of the bulk, in our DFT code (1 atoms): 6 s on 16 vCPUs (AMD EPYC).", "RPBE single point of the guest in the perfect crystal, in our DFT code (145 atoms): 66 s on one H200.", "RPBE single point of the perfect supercell, in our DFT code (144 atoms): 41 s on one H200.", "r²SCAN single point of the bicrystal with its guests, in our DFT code (253 atoms): 80 s on one H200.", "PBEsol single point of the bicrystal with its guests, in our DFT code (253 atoms): 42 s on one H200.", "PBEsol single points of the grains' perfect crystals, in our DFT code (1 atoms): 14 s on one H200.", "RPBE single point of the bicrystal with its guests, in our DFT code (253 atoms): 43 s on one H200.", "RPBE single points of the grains' perfect crystals, in our DFT code (1 atoms): 12 s on one H200.", "r²SCAN single point of the bicrystal, in our DFT code (249 atoms): 128 s on one H200.", "PBEsol single point of the bicrystal, in our DFT code (249 atoms): 43 s on one H200.", "RPBE single point of the bicrystal, in our DFT code (249 atoms): 45 s on one H200.", "r²SCAN transmission in our DFT code, 3 runs (376 to 380 atoms): 231 to 236 s each on one H200.", "PBEsol transmission in our DFT code (380 atoms): 543 s on one H100.", "LAK transmission in our DFT code, 2 runs (378 to 380 atoms): 251 to 264 s each on one H200.", "PBEsol transmission in our DFT code (378 atoms): 226 s on one H200.", "r²SCAN relaxation of the boundary with its guests taken out again, in our DFT code (245 atoms): 14 s on one H200."]}